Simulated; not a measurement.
{"formula": "In3GaN4", "space_group": "Cm", "property": "effective masses", "method": {"name": "r²SCAN without spin–orbit coupling or phonons, as the bare bands' conductivity masses, averaged over each edge's carriers at 300 K", "program": "The DFT code and BoltzTraP2 26.3.1"}, "notes": ["A carrier's mass is the harmonic mean over directions.", "The distance to the next band is the least at one k-point, among the states within 0.1 eV of the edge.", "A density-of-states mass gives the effective density of states at 300 K, and can lie under the conductivity mass where a band isn't parabolic."], "caution": "Some of these results are doubtful; see the notes after them.", "structure": {"cell": {"a": 12.681, "b": 3.449, "c": 5.992, "beta": 117.93}, "sites": [["In", "2a", 0, 0, 0], ["In", "2a", 0.2441, 0, 0.9068], ["In", "2a", 0.4888, 0, 0.4893], ["Ga", "2a", 0.7457, 0, 0.4176], ["N", "2a", 0.1947, 0, 0.2137], ["N", "2a", 0.4337, 0, 0.0975], ["N", "2a", 0.6827, 0, 0.6624], ["N", "2a", 0.9213, 0, 0.5933]], "relaxed_in": "r²SCAN", "starting_structure": "an ordered model of a disordered alloy, made by putting other elements into a structure from the Materials Project or the Crystallography Open Database and relaxing it with the learned potential PET-OMat"}, "values": {"electron_mass_mₑ": 0.061, "electron_masses_by_direction_mₑ": {"along b": 0.057, "normal to the bc plane": 0.061, "along c": 0.064}, "electron_density_of_states_mass_mₑ": 0.054, "effective_density_of_conduction_states_at_300_K_per_cm3": 3.2e+17, "conduction_bottom_at": "Γ", "distance_to_the_next_conduction_band_eV": 2.94, "hole_mass_mₑ": 1.1, "hole_masses_by_direction_mₑ": {"along b": 0.58, "at 4° from c": 1.7, "at 4° from the normal to the bc plane": 2.2}, "hole_density_of_states_mass_mₑ": 1.4, "effective_density_of_valence_states_at_300_K_per_cm3": 4e+19, "valence_top_at": "Γ", "distance_to_the_next_valence_band_eV": 0.01}, "ground_state": {"method": "r²SCAN", "program": "dft", "energy_above_hull_meV_per_atom": 47, "magnetic_order": "none"}, "notes_on_the_results": {"notes": ["The gap of these bands, 0.33 eV, is well under HSE06's with spin–orbit coupling, 1.01, so a light band's mass is probably too light.", "The remaining notes are on the crystal's structure and ground state.", "Another structure of this formula, one from the Materials Project in space group P6_3mc, lies 26 meV per atom below the crystal.", "In r²SCAN, a gap as narrow as this crystal's is often half the real one, or less."], "on_the_method": {"known_error": "These bands' gap is far from HSE06's, which our tests don't cover, and a light band's mass can then be off by a factor of two or more."}}, "run_times": {"this_property": ["r²SCAN single point with band energies (8 atoms, 192 k-points, bands at 137 k-points): 13 s on 4 vCPUs (AMD EPYC).", "r²SCAN single point with band energies, 4 runs (8 atoms, 192 k-points): from 8 s (bands at 215 k-points) to 10 s (bands at 320 k-points) on 16 vCPUs (AMD EPYC), summing to 36 s.", "BoltzTraP2, band interpolation and Boltzmann transport (8 atoms, 4 bands, 559 irreducible k-points): 12 s on 4 vCPUs (AMD EPYC).", "Together these used 11 vCPU-minutes."]}}